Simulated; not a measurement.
{"formula": "TaRh2Zn", "space_group": "I4/mmm", "property": "Bader charges", "method": {"name": "r²SCAN, with Bader's analysis of the density", "program": "our DFT code", "known_error": "In our tests on over 100 crystals, our DFT code's and VASP's mean charges of an element differed by 0.01 e in the median, and by about 0.3 e at most, in perchlorates, where our DFT code's match a calculation with all the electrons."}, "notes": ["A Bader charge is not an oxidation state: in a salt it's usually smaller, and in an alloy it also counts how the atoms share the space.", "Our own script averages the atoms' charges, and gives any maximum of the density on a bond between two like atoms of a non-metal or metalloid to those atoms.", "Electrons between the atoms, as in an electride, count as an atom's unless the density has a maximum there.", "The values leave out spin–orbit coupling."], "values": {"mean_charges_e": {"Ta": 1.51, "Rh": -0.91, "Zn": 0.31}, "mean_basin_volumes_Å3": {"Ta": 12.8, "Rh": 17.2, "Zn": 11.2}}, "structure": {"cell": {"a": 4.431, "c": 5.942}, "sites": [["Ta", "2a", 0, 0, 0], ["Rh", "4d", 0, 0.5, 0.25], ["Zn", "2b", 0, 0, 0.5]], "relaxed_in": "r²SCAN", "starting_structure": "a calculated one from the Alexandria database"}, "ground_state": {"method": "r²SCAN", "program": "our DFT code", "energy_above_hull_meV_per_atom": 48, "magnetic_order": "none"}, "notes_on_the_results": {"notes": ["The remaining notes are on the crystal's structure and ground state.", "The crystal's relaxation began in space group Pmmn with 8 atoms in the primitive cell, and ended within 0.03 Å of the higher symmetry of space group I4/mmm.", "The crystal lies 48 meV per atom above another structure of this formula, one from OQMD in space group I4/mmm too, with much the same sites."]}, "run_times": {"this_property": ["Our DFT code, r²SCAN single point with Bader charges (4 atoms, 16×16×16 k-mesh): 29 s on 4 vCPUs (Intel Xeon)."]}}